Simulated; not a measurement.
{"formula": "Ti2PdSn", "space_group": "P4/mmm", "property": "relaxed structure and formation energy", "method": {"name": "r²SCAN", "program": "dft", "known_error": "On alloys and other crystals with few anions or none in our tests, it missed measured formation enthalpies by 0.05 eV per atom and volumes by 1.5% on average. Its competing phases and elements may have used any of our builds. Put on one zero, their energies agreed within 0.13 meV per atom in nine of ten, but about one magnetic run in fifty ended in another state."}, "notes": ["A learned potential took the relaxation's first steps, and DFT finished it. No distortion of lower symmetry was looked for, except any that an order of spins or orbitals brings, so the crystal may be unstable against one.", "The values with spin–orbit coupling rest on a further run, with no atom moved and the spins started along c. All the others leave it out.", "The hull is built from a list of measured and predicted phases of these elements, in the same method. Most of those were relaxed by a learned potential and then loosely by DFT, which in a few left the potential's cell as it was.", "In our tests the cohesive energies of 22 transition metals missed by 0.4 eV per atom on average, and a compound carries its elements' errors in proportion.", "The states at the Fermi level are averaged over about 0.1 eV.", "The formation energy is relative to ω-Ti (lower in r²SCAN than its usual form), fcc Pd (ferromagnetic in r²SCAN, unlike the real metal; the moments lower that metal by about 10 meV per Pd atom) and grey Sn.", "r²SCAN puts grey tin, the reference for Sn, about 0.1 eV per atom too far below white tin, the metal (against the real difference in Mehl et al., arXiv:2010.07168). So a metal's formation energy can be about 0.1 eV too high for each Sn atom, as our fit to measured intermetallics also finds, with a wide scatter. That changes its energy above the hull only where elemental Sn is a competing phase.", "r²SCAN can give a metal moments that are too large, or that the real one lacks, and can choose the wrong order."], "caution": "Some of these results are doubtful; see the notes after them.", "structure": {"cell": {"a": 4.026, "c": 4.261}, "sites": [["Ti", "2e", 0, 0.5, 0.5], ["Pd", "1a", 0, 0, 0], ["Sn", "1c", 0.5, 0.5, 0]], "relaxed_in": "r²SCAN", "before_relaxation": {"source": "a calculated one from the Alexandria database", "space_group": "P4/mmm", "cell": {"a": 4.008, "c": 4.29}, "sites": [["Ti", "2e", 0, 0.5, 0.5], ["Pd", "1a", 0, 0, 0], ["Sn", "1c", 0.5, 0.5, 0]]}}, "values": {"formation_energy_eV_per_atom": -0.512, "energy_above_hull_meV_per_atom": 16, "cohesive_energy_eV_per_atom": 4.69, "band_gap_eV": 0.0, "states_at_fermi_level_per_eV_per_atom": 0.56, "unenhanced_sommerfeld_coefficient_mJ_per_K2_per_mol_of_atoms": 1.32, "density_g_per_cm3": 7.71, "volume_Å3_per_atom": 17.27, "magnetic_order": "ferromagnetic", "kind_of_order_is_decided_in_this_method": false, "net_moment_μB_per_formula_unit": 2.25, "formation_energy_with_spin_orbit_eV_per_atom": -0.511, "band_gap_with_spin_orbit_eV": 0.0, "states_at_fermi_level_with_spin_orbit_per_eV_per_atom": 0.58, "dimensions_of_bonding": 3, "is_polar": false, "nearest_neighbours_Å": {"Pd–Sn": 2.85, "Ti–Ti": 2.85}, "neighbours": {"Ti": "4 Ti at 2.85 Å, 4 Pd at 2.93 Å and 4 Sn at 2.93 Å [cuboctahedron]", "Pd": "4 Sn at 2.85 Å and 8 Ti at 2.93 Å [cuboctahedron]", "Sn": "4 Pd at 2.85 Å and 8 Ti at 2.93 Å [cuboctahedron]"}, "lowest_mixture_of_other_formulas": [{"formula": "TiPdSn", "space_group": "F-43m", "share_of_atoms": 0.562, "formation_energy_eV_per_atom": -0.635, "structure_is_from": "the Materials Project"}, {"formula": "Ti3Sn", "space_group": "Pm-3n", "share_of_atoms": 0.25, "formation_energy_eV_per_atom": -0.344, "structure_is_by_analogy": true}, {"formula": "Ti2Pd", "space_group": "I4/mmm", "share_of_atoms": 0.188, "formation_energy_eV_per_atom": -0.453, "structure_is_from": "the Materials Project"}], "energy_above_that_mixture_meV_per_atom": 16}, "notes_on_the_results": {"notes": ["Another structure of this formula, one from Alexandria in space group I4/mmm, lies 10 meV per atom below the crystal. That structure has a formation energy of −0.522 eV per atom and 17.3 Å³ per atom, and is listed with 4 atoms in its primitive cell. On its own mesh of k-points, that structure's gap is zero in r²SCAN.", "The magnetic order is undecided, since the lowest states are too close to rank with confidence."]}, "run_times": {"relaxation_and_ground_state": ["The learned potential PET-MAD, first guess at the structure, which DFT may not use (4 atoms): 13 s on 4 vCPUs (AMD EPYC).", "r²SCAN single point, 12 runs: from 3 s (4 atoms, 432 k-points, light settings) to 38 s (16 atoms, 108 k-points, spin-polarised, light settings) on 4 vCPUs, summing to 2.3 min.", "r²SCAN single point, 4 runs (spin-polarised): from 9 s (16 atoms, 128 k-points, light settings) to 58 s (16 atoms, 864 k-points) on 16 vCPUs, summing to 2.1 min.", "r²SCAN relaxation (4 atoms, 588 k-points, spin-polarised, 5 steps): 26 s on 4 vCPUs (Intel Xeon).", "r²SCAN relaxation, 6 runs (spin-polarised): from 22 s (4 atoms, 3,042 k-points, 5 steps) to 2.5 min (16 atoms, 864 k-points, 7 steps) on 16 vCPUs, summing to 6.1 min.", "r²SCAN single point with band energies (4 atoms, 3,456 k-points, bands at 283 k-points, spin-polarised): 23 s on 16 vCPUs (Intel Xeon).", "r²SCAN single point with density of states (4 atoms, 2,000 k-points, spin-polarised): 31 s on 4 vCPUs (Intel Xeon).", "r²SCAN+SOC single point with density of states (4 atoms, 2,000 k-points): 16 s on 16 vCPUs (AMD EPYC).", "Together these used 2.6 vCPU-hours."]}}